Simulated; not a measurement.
{"formula": "NaSrAlF6", "space_group": "Pna2_1", "property": "relaxed structure and formation energy", "method": {"name": "r²SCAN", "program": "dft", "known_error": "On oxides and halides in our tests, it missed measured formation enthalpies by 0.07 eV per atom and volumes by 1% on average. Its competing phases and elements may have used any of our builds. Put on one zero, their energies agreed within 0.13 meV per atom in nine of ten, but about one magnetic run in fifty ended in another state."}, "notes": ["A learned potential took the relaxation's first steps, and DFT finished it. No distortion of lower symmetry was looked for, except any that an order of spins or orbitals brings, so the crystal may be unstable against one.", "The hull is built from a list of measured and predicted phases of these elements, in the same method. Most of those were relaxed by a learned potential and then loosely by DFT, which in a few left the potential's cell as it was.", "A label such as Na1 counts that element's sites, in the structure's order.", "The formation energy is relative to bcc Na, fcc Sr (ferromagnetic in r²SCAN, unlike the real metal; the moments lower that metal by about 8 meV per Sr atom), fcc Al and F₂ molecules.", "Our list of phases has no other structure of this formula, so none was compared.", "The gap of a halide in r²SCAN is typically 25 to 35% too narrow, by our tests."], "values": {"formation_energy_eV_per_atom": -3.84, "energy_above_hull_meV_per_atom": 0, "cohesive_energy_eV_per_atom": 5.14, "band_gap_eV": 8.19, "gap_is_direct": true, "least_direct_gap_eV": 8.19, "density_g_per_cm3": 3.7, "volume_Å3_per_atom": 12.54, "magnetic_order": "none", "dimensions_of_bonding": 3, "is_polar": true, "nearest_neighbours_Å": {"Al–F": 1.79, "Na–F": 2.23, "Sr–F": 2.45}, "neighbours": {"Na1": "8 F (7 at 2.23 to 2.48 and 1 at 2.80 Å) [1 more F at 3.00 Å]", "Na2": "8 F at 2.23 to 2.70 Å [1 more F at 2.97 Å]", "Sr1": "10 F at 2.45 to 3.05 Å", "Sr2": "10 F (8 at 2.46 to 2.69 and 2 at 3.04 to 3.09 Å)", "Al1 and Al2": "6 F at 1.79 to 1.83 Å [AlF₆ octahedron, angles 86 to 96°]", "F1 and F12": "1 Al at 1.81 Å, 1 Na at 2.28 to 2.30 Å and 2 Sr at 2.64 to 2.79 Å", "F2, F4, F9 and F11": "1 Al at 1.79 to 1.81 Å, 1 Na at 2.23 to 2.43 Å and 2 Sr (1 at 2.53 to 2.63 and 1 at 2.93 to 3.09 Å)", "F3 and F10": "1 Al at 1.82 to 1.83 Å, 2 Sr at 2.45 to 2.51 Å and 1 Na at 2.70 to 2.80 Å", "F5, F6, F7 and F8": "1 Al at 1.79 to 1.83 Å, 2 Na at 2.29 to 2.48 Å and 1 Sr at 2.51 to 2.53 Å"}, "shortest_distances_of_other_pairs_Å": {"Na–Al": 3.07, "Sr–Al": 3.46, "Na–Na": 3.5, "Na–Sr": 3.67}, "lowest_mixture_of_other_formulas": [{"formula": "Na2Sr7Al6F34", "space_group": "C2/m", "share_of_atoms": 0.681, "formation_energy_eV_per_atom": -3.993, "structure_is_from": "the Materials Project"}, {"formula": "Na3AlF6", "space_group": "P2_1/c", "share_of_atoms": 0.278, "formation_energy_eV_per_atom": -3.403, "structure_is_from": "the Materials Project"}, {"formula": "SrF2", "space_group": "Fm-3m", "share_of_atoms": 0.042, "formation_energy_eV_per_atom": -4.24, "structure_is_from": "the Materials Project"}], "energy_above_that_mixture_meV_per_atom": -1}, "measured": ["Measured at an unlisted temperature: a = 18.303 Å, b = 5.312 Å and c = 9.420 Å (European Journal of Solid State Inorganic Chemistry 27, 905, 1990; COD 1000098). The relaxed volume is 1.4% smaller. In the measured cell, the relaxed fractional coordinates put every atom within 0.09 Å of its measured place.", "Measured: volume 12.72 Å³/atom (diffraction)."], "structure": {"cell": {"a": 18.163, "b": 5.28, "c": 9.414}, "sites": [["Na", "4a", 0.0672, 0.2334, 0], ["Na", "4a", 0.1864, 0.742, 0.096], ["Sr", "4a", 0.1135, 0.7422, 0.7303], ["Sr", "4a", 0.1352, 0.2408, 0.3669], ["Al", "4a", 0.0057, 0.7326, 0.1246], ["Al", "4a", 0.246, 0.2467, 0.9704], ["F", "4a", 0.0353, 0.0106, 0.5244], ["F", "4a", 0.037, 0.4542, 0.2185], ["F", "4a", 0.0602, 0.4773, 0.539], ["F", "4a", 0.0585, 0.1999, 0.7639], ["F", "4a", 0.0693, 0.6662, 0.9788], ["F", "4a", 0.0749, 0.9401, 0.1937], ["F", "4a", 0.1793, 0.0312, 0.9006], ["F", "4a", 0.1824, 0.3026, 0.1171], ["F", "4a", 0.189, 0.6898, 0.3311], ["F", "4a", 0.1901, 0.9651, 0.5562], ["F", "4a", 0.2107, 0.5191, 0.8774], ["F", "4a", 0.211, 0.4922, 0.5682]], "relaxed_in": "r²SCAN", "before_relaxation": {"source": "a measured one from the Crystallography Open Database", "space_group": "Pna2_1", "cell": {"a": 18.303, "b": 5.312, "c": 9.42}, "sites": [["Na", "4a", 0.0643, 0.24, 0], ["Na", "4a", 0.1865, 0.7423, 0.0965], ["Sr", "4a", 0.1151, 0.7444, 0.7285], ["Sr", "4a", 0.1339, 0.2435, 0.3652], ["Al", "4a", 0.0054, 0.7374, 0.1295], ["Al", "4a", 0.2456, 0.2454, 0.9719], ["F", "4a", 0.0373, 0.0083, 0.5276], ["F", "4a", 0.0399, 0.467, 0.2204], ["F", "4a", 0.0589, 0.4783, 0.5407], ["F", "4a", 0.0596, 0.201, 0.7686], ["F", "4a", 0.068, 0.6802, 0.9806], ["F", "4a", 0.0722, 0.949, 0.1979], ["F", "4a", 0.1822, 0.0259, 0.8996], ["F", "4a", 0.1834, 0.2927, 0.1189], ["F", "4a", 0.1902, 0.6975, 0.3346], ["F", "4a", 0.192, 0.9656, 0.5536], ["F", "4a", 0.2082, 0.5114, 0.8799], ["F", "4a", 0.2093, 0.498, 0.5652]]}}, "notes_on_the_results": {"notes": ["Through its 8 F, each Na shares faces with 2 Sr and 1 Al, edges with 2 Na, 2 Sr and 2 Al, and corners with 2 Sr and 1 Al. Through its 10 F, each Sr shares faces with 2 Na and 1 Al, edges with 2 Na, 2 Sr and 2 Al, and corners with 2 Na, 4 Sr and 3 Al. Through its 6 F, each Al shares faces with 1 Na and 1 Sr, edges with 2 Na and 2 Sr, and corners with 1 Na and 3 Sr.", "The relaxed crystal is itself among the listed phases, one from the Materials Project, and the Materials Project or the COD lists a sample in its space group.", "No moments survive from a start with parallel spins.", "The band gap is direct, at Γ."]}, "run_times": {"relaxation_and_ground_state": ["The learned potential PET-MAD, first guess at the structure, which DFT may not use (72 atoms): 14 s on 4 vCPUs (AMD EPYC).", "r²SCAN single point, 2 runs (72 atoms): 32 s (12 k-points, spin-polarised) and 42 s (40 k-points) on 16 vCPUs.", "r²SCAN relaxation (72 atoms, 12 k-points, 4 steps): 30 s on 16 vCPUs (AMD EPYC).", "r²SCAN single point with band energies, 2 runs (72 atoms, 12 k-points): 16 s (bands at 4 k-points) and 27 s (bands at 22 k-points) on 16 vCPUs (AMD EPYC).", "Together these used 40 vCPU-minutes."]}}